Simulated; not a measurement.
{"formula": "Ni15O28", "space_group": "P1", "property": "electric field gradients and quadrupole couplings", "method": {"name": "r²SCAN+U (U = 2.4 eV on Ni)", "program": "our DFT code", "known_error": "In our tests on 74 crystals, none a known magnet or with a U, 83 quadrupole couplings lay typically 10% from the measured ones, but small ones can be far off, and in four salts with nearly degenerate d orbitals Fe's Mössbauer splittings were mostly 1.6 to 3 times too large."}, "notes": ["The gradients are for atoms at rest. Vzz is the tensor's principal value of largest size. A coupling is the size of eQVzz/h, for the isotope's tabulated quadrupole moment Q (Stone, IAEA, INDC(NDS)-0833, 2021). A site's number counts its element's sites in the structure's order.", "The gradients are those of the magnetic state, whose order, uneven filling of the orbitals or slight distortion can give a site a gradient or an asymmetry that the structure's symmetry forbids. Where it makes a site's atoms differ, the largest is given. An NQR line leaves out the hyperfine field of that order, which would split it.", "The remaining notes are on the crystal's structure and ground state.", "In our tests on oxides of divalent Mn or Ni, the gap in r²SCAN with a U was mostly too narrow, by up to 1.8 eV.", "r²SCAN+U can choose the wrong magnetic order, or give one to a crystal that really has none.", "With a U, an order of the d orbitals can distort a crystal far more than it really does."], "caution": "Some of these results are doubtful; see the notes after them.", "structure": {"cell": {"a": 7.458, "b": 8.086, "c": 8.522, "alpha": 105.38, "beta": 106.18, "gamma": 102.94}, "sites": [["Ni", "1a", 0, 0, 0], ["Ni", "1a", 0.0003, 0.4985, 0.9956], ["Ni", "1a", 0.0727, 0.2117, 0.7842], ["Ni", "1a", 0.1437, 0.9267, 0.5653], ["Ni", "1a", 0.2156, 0.6418, 0.3494], ["Ni", "1a", 0.2904, 0.3572, 0.1407], ["Ni", "1a", 0.36, 0.0708, 0.9261], ["Ni", "1a", 0.4275, 0.7851, 0.708], ["Ni", "1a", 0.5003, 0.499, 0.4965], ["Ni", "1a", 0.5713, 0.2114, 0.2852], ["Ni", "1a", 0.6359, 0.9236, 0.0694], ["Ni", "1a", 0.7083, 0.6395, 0.8531], ["Ni", "1a", 0.785, 0.3552, 0.6408], ["Ni", "1a", 0.8582, 0.0705, 0.4266], ["Ni", "1a", 0.9258, 0.782, 0.2097], ["O", "1a", 0.0276, 0.2513, 0.9939], ["O", "1a", 0.0473, 0.4348, 0.787], ["O", "1a", 0.0931, 0.9903, 0.7978], ["O", "1a", 0.118, 0.1553, 0.5767], ["O", "1a", 0.1704, 0.6997, 0.5578], ["O", "1a", 0.1908, 0.8606, 0.3392], ["O", "1a", 0.2399, 0.4142, 0.3464], ["O", "1a", 0.2654, 0.5781, 0.1434], ["O", "1a", 0.3051, 0.1264, 0.1322], ["O", "1a", 0.3367, 0.297, 0.9312], ["O", "1a", 0.377, 0.8425, 0.9175], ["O", "1a", 0.4068, 0.0126, 0.7204], ["O", "1a", 0.4476, 0.5567, 0.7012], ["O", "1a", 0.4788, 0.7261, 0.5025], ["O", "1a", 0.5222, 0.2722, 0.4912], ["O", "1a", 0.5518, 0.4394, 0.2904], ["O", "1a", 0.5929, 0.9848, 0.278], ["O", "1a", 0.6212, 0.1519, 0.0767], ["O", "1a", 0.658, 0.6967, 0.0608], ["O", "1a", 0.6949, 0.8712, 0.8661], ["O", "1a", 0.7349, 0.417, 0.8468], ["O", "1a", 0.762, 0.5819, 0.6475], ["O", "1a", 0.809, 0.1267, 0.6327], ["O", "1a", 0.8315, 0.2958, 0.4316], ["O", "1a", 0.8802, 0.8426, 0.4165], ["O", "1a", 0.9023, 0.0089, 0.2106], ["O", "1a", 0.9524, 0.5605, 0.2041], ["O", "1a", 0.9691, 0.747, 0.0007]], "relaxed_in": "r²SCAN+U (U = 2.4 eV on Ni)", "starting_structure": "a guess, made by putting other elements into another crystal's structure, and relaxing or resizing it with learned potentials"}, "values": {"sites": {"Ni1": {"Vzz_1e21_V_per_m2": -5.49, "asymmetry": 0.86, "isotope": "61Ni", "quadrupole_coupling_size_MHz": 21.5, "highest_NQR_line_MHz": 12.0}, "Ni2": {"Vzz_1e21_V_per_m2": -3.69, "asymmetry": 0.31, "isotope": "61Ni", "quadrupole_coupling_size_MHz": 14.5, "highest_NQR_line_MHz": 7.34}, "Ni3": {"Vzz_1e21_V_per_m2": 1.69, "asymmetry": 0.99, "isotope": "61Ni", "quadrupole_coupling_size_MHz": 6.63, "highest_NQR_line_MHz": 3.82}, "Ni4": {"Vzz_1e21_V_per_m2": -6.41, "asymmetry": 0.18, "isotope": "61Ni", "quadrupole_coupling_size_MHz": 25.1, "highest_NQR_line_MHz": 12.6}, "Ni5": {"Vzz_1e21_V_per_m2": -2.31, "asymmetry": 0.64, "isotope": "61Ni", "quadrupole_coupling_size_MHz": 9.04, "highest_NQR_line_MHz": 4.82}, "Ni6": {"Vzz_1e21_V_per_m2": -1.67, "asymmetry": 0.41, "isotope": "61Ni", "quadrupole_coupling_size_MHz": 6.53, "highest_NQR_line_MHz": 3.36}, "Ni7": {"Vzz_1e21_V_per_m2": -1.56, "asymmetry": 0.29, "isotope": "61Ni", "quadrupole_coupling_size_MHz": 6.1, "highest_NQR_line_MHz": 3.09}, "Ni8": {"Vzz_1e21_V_per_m2": -2.63, "asymmetry": 0.61, "isotope": "61Ni", "quadrupole_coupling_size_MHz": 10.3, "highest_NQR_line_MHz": 5.47}, "Ni9": {"Vzz_1e21_V_per_m2": -2.17, "asymmetry": 0.28, "isotope": "61Ni", "quadrupole_coupling_size_MHz": 8.52, "highest_NQR_line_MHz": 4.32}, "Ni10": {"Vzz_1e21_V_per_m2": -2.3, "asymmetry": 0.71, "isotope": "61Ni", "quadrupole_coupling_size_MHz": 9.02, "highest_NQR_line_MHz": 4.87}, "Ni11": {"Vzz_1e21_V_per_m2": -2.33, "asymmetry": 0.57, "isotope": "61Ni", "quadrupole_coupling_size_MHz": 9.14, "highest_NQR_line_MHz": 4.81}, "Ni12": {"Vzz_1e21_V_per_m2": -1.85, "asymmetry": 0.8, "isotope": "61Ni", "quadrupole_coupling_size_MHz": 7.24, "highest_NQR_line_MHz": 3.99}, "Ni13": {"Vzz_1e21_V_per_m2": -2.61, "asymmetry": 0.73, "isotope": "61Ni", "quadrupole_coupling_size_MHz": 10.2, "highest_NQR_line_MHz": 5.55}, "Ni14": {"Vzz_1e21_V_per_m2": 3.63, "asymmetry": 0.63, "isotope": "61Ni", "quadrupole_coupling_size_MHz": 14.2, "highest_NQR_line_MHz": 7.56}, "Ni15": {"Vzz_1e21_V_per_m2": 2.15, "asymmetry": 0.84, "isotope": "61Ni", "quadrupole_coupling_size_MHz": 8.43, "highest_NQR_line_MHz": 4.69}, "O1": {"Vzz_1e21_V_per_m2": -5.28, "asymmetry": 0.64, "Vzz_axis": "at 82° to its shortest bond (to Ni)", "isotope": "17O", "quadrupole_coupling_size_MHz": 3.27, "highest_NQR_line_MHz": 0.919}, "O2": {"Vzz_1e21_V_per_m2": -5.54, "asymmetry": 0.51, "Vzz_axis": "at 70° to its shortest bond (to Ni)", "isotope": "17O", "quadrupole_coupling_size_MHz": 3.43, "highest_NQR_line_MHz": 0.982}, "O3": {"Vzz_1e21_V_per_m2": -6.42, "asymmetry": 0.56, "Vzz_axis": "at 83° to its shortest bond (to Ni)", "isotope": "17O", "quadrupole_coupling_size_MHz": 3.98, "highest_NQR_line_MHz": 1.13}, "O4": {"Vzz_1e21_V_per_m2": -6.01, "asymmetry": 0.39, "Vzz_axis": "at 72° to its shortest bond (to Ni)", "isotope": "17O", "quadrupole_coupling_size_MHz": 3.72, "highest_NQR_line_MHz": 1.08}, "O5": {"Vzz_1e21_V_per_m2": -6.25, "asymmetry": 0.9, "Vzz_axis": "at 81° to its shortest bond (to Ni)", "isotope": "17O", "quadrupole_coupling_size_MHz": 3.87, "highest_NQR_line_MHz": 1.04}, "O6": {"Vzz_1e21_V_per_m2": -10.8, "asymmetry": 0.34, "Vzz_axis": "towards a neighbouring Ni", "isotope": "17O", "quadrupole_coupling_size_MHz": 6.67, "highest_NQR_line_MHz": 1.96}, "O7": {"Vzz_1e21_V_per_m2": -4.41, "asymmetry": 0.41, "Vzz_axis": "at 67° to its shortest bond (to Ni)", "isotope": "17O", "quadrupole_coupling_size_MHz": 2.73, "highest_NQR_line_MHz": 0.795}, "O8": {"Vzz_1e21_V_per_m2": -5.58, "asymmetry": 0.8, "Vzz_axis": "at 74° to its shortest bond (to Ni)", "isotope": "17O", "quadrupole_coupling_size_MHz": 3.46, "highest_NQR_line_MHz": 0.945}, "O9": {"Vzz_1e21_V_per_m2": -2.85, "asymmetry": 0.42, "Vzz_axis": "at 45° to its shortest bond (to Ni)", "isotope": "17O", "quadrupole_coupling_size_MHz": 1.76, "highest_NQR_line_MHz": 0.513}, "O10": {"Vzz_1e21_V_per_m2": -4.41, "asymmetry": 0.13, "Vzz_axis": "at 61° to its shortest bond (to Ni)", "isotope": "17O", "quadrupole_coupling_size_MHz": 2.73, "highest_NQR_line_MHz": 0.817}, "O11": {"Vzz_1e21_V_per_m2": -4.59, "asymmetry": 0.37, "Vzz_axis": "at 63° to its shortest bond (to Ni)", "isotope": "17O", "quadrupole_coupling_size_MHz": 2.84, "highest_NQR_line_MHz": 0.83}, "O12": {"Vzz_1e21_V_per_m2": -5.88, "asymmetry": 0.68, "Vzz_axis": "at 75° to its shortest bond (to Ni)", "isotope": "17O", "quadrupole_coupling_size_MHz": 3.64, "highest_NQR_line_MHz": 1.01}, "O13": {"Vzz_1e21_V_per_m2": -4.53, "asymmetry": 0.04, "Vzz_axis": "at 55° to its shortest bond (to Ni)", "isotope": "17O", "quadrupole_coupling_size_MHz": 2.8, "highest_NQR_line_MHz": 0.84}, "O14": {"Vzz_1e21_V_per_m2": -4.45, "asymmetry": 0.39, "Vzz_axis": "at 69° to its shortest bond (to Ni)", "isotope": "17O", "quadrupole_coupling_size_MHz": 2.75, "highest_NQR_line_MHz": 0.804}, "O15": {"Vzz_1e21_V_per_m2": -4.2, "asymmetry": 0.32, "Vzz_axis": "at 66° to its shortest bond (to Ni)", "isotope": "17O", "quadrupole_coupling_size_MHz": 2.6, "highest_NQR_line_MHz": 0.765}, "O16": {"Vzz_1e21_V_per_m2": -4.4, "asymmetry": 0.26, "Vzz_axis": "at 57° to its shortest bond (to Ni)", "isotope": "17O", "quadrupole_coupling_size_MHz": 2.73, "highest_NQR_line_MHz": 0.807}, "O17": {"Vzz_1e21_V_per_m2": -4.54, "asymmetry": 0.46, "Vzz_axis": "at 64° to its shortest bond (to Ni)", "isotope": "17O", "quadrupole_coupling_size_MHz": 2.81, "highest_NQR_line_MHz": 0.812}, "O18": {"Vzz_1e21_V_per_m2": -4.29, "asymmetry": 0.07, "Vzz_axis": "at 54° to its shortest bond (to Ni)", "isotope": "17O", "quadrupole_coupling_size_MHz": 2.66, "highest_NQR_line_MHz": 0.796}, "O19": {"Vzz_1e21_V_per_m2": -4.73, "asymmetry": 0.48, "Vzz_axis": "at 68° to its shortest bond (to Ni)", "isotope": "17O", "quadrupole_coupling_size_MHz": 2.93, "highest_NQR_line_MHz": 0.843}, "O20": {"Vzz_1e21_V_per_m2": -2.3, "asymmetry": 0.6, "Vzz_axis": "at 43° to its shortest bond (to Ni)", "isotope": "17O", "quadrupole_coupling_size_MHz": 1.43, "highest_NQR_line_MHz": 0.403}, "O21": {"Vzz_1e21_V_per_m2": -5.98, "asymmetry": 0.58, "Vzz_axis": "at 74° to its shortest bond (to Ni)", "isotope": "17O", "quadrupole_coupling_size_MHz": 3.7, "highest_NQR_line_MHz": 1.05}, "O22": {"Vzz_1e21_V_per_m2": -4.21, "asymmetry": 0.2, "Vzz_axis": "at 56° to its shortest bond (to Ni)", "isotope": "17O", "quadrupole_coupling_size_MHz": 2.6, "highest_NQR_line_MHz": 0.775}, "O23": {"Vzz_1e21_V_per_m2": -4.78, "asymmetry": 0.62, "Vzz_axis": "at 71° to its shortest bond (to Ni)", "isotope": "17O", "quadrupole_coupling_size_MHz": 2.96, "highest_NQR_line_MHz": 0.833}, "O24": {"Vzz_1e21_V_per_m2": -4.51, "asymmetry": 0.71, "Vzz_axis": "at 71° to its shortest bond (to Ni)", "isotope": "17O", "quadrupole_coupling_size_MHz": 2.79, "highest_NQR_line_MHz": 0.774}, "O25": {"Vzz_1e21_V_per_m2": -5.14, "asymmetry": 0.82, "Vzz_axis": "at 69° to its shortest bond (to Ni)", "isotope": "17O", "quadrupole_coupling_size_MHz": 3.18, "highest_NQR_line_MHz": 0.867}, "O26": {"Vzz_1e21_V_per_m2": -3.08, "asymmetry": 0.23, "Vzz_axis": "at 64° to its shortest bond (to Ni)", "isotope": "17O", "quadrupole_coupling_size_MHz": 1.91, "highest_NQR_line_MHz": 0.566}, "O27": {"Vzz_1e21_V_per_m2": -5.57, "asymmetry": 0.53, "Vzz_axis": "at 74° to its shortest bond (to Ni)", "isotope": "17O", "quadrupole_coupling_size_MHz": 3.45, "highest_NQR_line_MHz": 0.986}, "O28": {"Vzz_1e21_V_per_m2": -5.23, "asymmetry": 0.69, "Vzz_axis": "at 80° to its shortest bond (to Ni)", "isotope": "17O", "quadrupole_coupling_size_MHz": 3.24, "highest_NQR_line_MHz": 0.902}}}, "ground_state": {"method": "r²SCAN+U", "program": "our DFT code", "energy_above_hull_meV_per_atom": 140, "magnetic_order": "ferrimagnetic", "kind_of_order_is_decided_in_this_method": false}, "notes_on_the_results": {"notes": ["By Löwdin's projections, O3's p orbital along the axis of Vzz holds 1.78 electrons, and the two across it 1.59 each on average; O5's p orbital along the axis of Vzz holds 1.70 electrons, and the two across it 1.55 each on average; O6's p orbital along the axis of Vzz holds 1.80 electrons, and the two across it 1.52 each on average. These counts move charge from anions to cations, so they compare only between sites with like neighbours, and to about 0.03 electron. In our tests such counts followed large changes of a gradient, but not always those of about 10%.", "The gradient at Ni1, Ni2, Ni3, Ni4, Ni5, Ni6, Ni7, Ni8, Ni9, Ni10, Ni11, Ni12, Ni13, Ni14 and Ni15 is less sure than the known error says. In our repeats of gradients over 0.3 × 10²¹ V/m² that passed our other checks, our DFT code's and VASP's sizes differed by over a quarter at 17 of 48 sites of Ni and 12 of 44 of Ir, against 4% of all others.", "Where the asymmetry is near 1, Vzz's sign and axis say little.", "The remaining notes are on the crystal's structure and ground state.", "The crystal's relaxation began in space group P-1 with 43 atoms in the primitive cell, and didn't keep that symmetry.", "The magnetic order is undecided, since the lowest states are too close to rank with confidence.", "Against the structure on which the magnetic orders were first compared, the lowest one's relaxation strains the crystal by up to 1.1% and shifts atoms by up to 0.12 Å.", "The electrons with a U may settle in several states, and this is the lowest that a search found in this cell."]}, "run_times": {"this_property": ["Our DFT code, r²SCAN+U single point with electric field gradients (43 atoms, 100 k-points, spin-polarised): 8.1 min on 16 vCPUs (AMD EPYC).", "Our DFT code, r²SCAN+U single point (43 atoms, 100 k-points, spin-polarised): 15 min on 16 vCPUs (AMD EPYC).", "Together these used 6.2 vCPU-hours."]}}